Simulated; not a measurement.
{"formula": "Rh2VSn", "space_group": "I4/mmm", "property": "plasma frequency and Fermi velocity", "method": {"name": "r²SCAN", "program": "The DFT code and BoltzTraP2 26.3.1", "known_error": "In our tests on 28 metals, its plasma frequencies missed the measured ones by 13% in the median and were mostly too high, most of all in the magnets Fe and FeSn, at 1.7 and 2.6 times the measured."}, "notes": ["BoltzTraP2 interpolated the bands from 1391 irreducible k-points. The sums over the Fermi surface are at 300 K, without spin–orbit coupling. The plasma frequency is Drude's, unscreened. All electrons are taken to have one mean free path λ, which isn't calculated. Correlations that make electrons heavier are left out.", "These are the figures of the magnetic order that is given, and can change much with that order.", "The remaining notes are on the crystal's structure and ground state.", "r²SCAN can give a metal moments that are too large, or that the real one lacks, and can choose the wrong order."], "caution": "The crystal's structure or ground state is in some doubt; see the notes after the results.", "values": {"plasma_frequency_eV": 1.5, "rms_fermi_velocity_1e5_m_per_s": 1.98, "resistivity_times_mean_free_path_1e-16_ohm_m2": 59.7, "lowest_plasma_frequency_eV": 1.32, "highest_plasma_frequency_eV": 1.8, "resistivity_times_mean_free_path_along_best_axis_1e-16_ohm_m2": 43.2, "resistivity_times_mean_free_path_along_worst_axis_1e-16_ohm_m2": 73.8}, "structure": {"cell": {"a": 4.121, "c": 7.176}, "sites": [["Rh", "4d", 0, 0.5, 0.25], ["V", "2a", 0, 0, 0], ["Sn", "2b", 0, 0, 0.5]], "relaxed_in": "r²SCAN", "starting_structure": "a measured one from the Crystallography Open Database"}, "ground_state": {"method": "r²SCAN", "program": "dft", "energy_above_hull_meV_per_atom": 0, "magnetic_order": "antiferromagnetic"}, "notes_on_the_results": {"notes": ["The plasma frequency is 1.32 eV in the ab plane and 1.80 along c, with a root mean square of 1.50.", "The resistivity times λ is 73.8 × 10⁻¹⁶ Ω m² in the ab plane and 43.2 along c, with a harmonic mean of 59.7.", "The remaining notes are on the crystal's structure and ground state.", "Learned potentials relaxed some other structures of this formula and put them higher, and DFT didn't calculate them, so one may still be lower."]}, "run_times": {"this_property": ["r²SCAN single point with band energies, 13 runs (16 atoms, 864 k-points, spin-polarised): from 50 s (bands at 89 k-points) to 3.9 min (bands at 347 k-points) on 16 vCPUs (AMD EPYC), summing to 27 min.", "BoltzTraP2, band interpolation and Boltzmann transport, 5 runs (16 atoms, 22 bands): from 3 s (38 irreducible k-points) to 12 s (1,391 irreducible k-points) on 4 vCPUs (AMD EPYC), summing to 26 s.", "Together these used 7.3 vCPU-hours."]}}